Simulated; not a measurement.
{"material": "amorphous Mg₀.₆Zr₀.₄O₁.₄ on Ga₂AsP", "family": "amorphous insulators on silicon, germanium and other cubic channels", "design": {"channel": "Ga2AsP", "host": "Mg", "guest": "Zr", "share": 0.4, "nitrogen": 0}, "what": "one periodic stack of amorphous Mg₀.₆Zr₀.₄O₁.₄ and Ga₂AsP(001), with two interfaces", "formula": "Ga48Mg34Zr23As20O92P20", "method": "A stack is periodic, with two abrupt interfaces on Ga₂AsP(001), and has no native oxide, interlayer, hydrogen or fixed charge. Both of the channel's faces end in Ga. The insulator has just enough extra anions to take the electrons of the faces' cut bonds. The channel is an unstrained, ordered cell of eight atoms, and not a random alloy. The insulator was melted and quenched between the faces by the learned potential PET-MAD, with every mass set to 25 u, under restraints that keep the channel whole, its back bonds free of anions, the anions apart and the film unpolarised. Then r²SCAN relaxed it for up to about eight steps at one k-point, with the channel's inner planes held, and lined up the two sides by the potentials at their atoms. The insulator's edges are medians over 6 cells of the glass alone, which PET-MAD quenched and r²SCAN relaxed. They are from PBE0 with 1/ε∞ of exact exchange, in one snapshot of PET-MAD's zero-point and 300 K vibrations. The channel's edges are HSE06's at r²SCAN's lattice, with the valence edge raised as spin–orbit coupling raises r²SCAN's. The code is our DFT code, but for the channel's lattice and spin–orbit shift and the glass's ε∞, which are VASP's.", "check_against_measurements": {"summary": "This method failed its check, against internal photoemission from one group on 12 channels and photoemission from seven groups on silicon. Between channels, a change in the insulator's conduction edge over the channel's valence edge was 0.68 eV off (root mean square), where 0.5 was allowed and predicting no change gives 0.70. A change of insulator was 0.69 eV off for electrons, against 0.64, and 0.87 for holes, against 0.92. Without silica, both were about twice as far off as predicting no change. Against internal photoemission, the conduction edges of insulators other than silica lay 0.5 eV too low on silicon, on average, and 0.5 eV too high on germanium. Barriers for holes were 0.7 eV too high on average, and Al₂O₃'s and HfO₂'s on silicon 0.9 to 2.3 eV too high. Nine of the alloy channels weren't compared, SiGe among them. The channel's gap, which the barrier for electrons subtracts, is unchecked, as are the density, the permittivity and the bonds.", "properties": {}}, "caveats": ["The potential feels no long-range field, and it sets where the ions near the interface end up, and so the interface's dipole. Melting eight pairs again in r²SCAN moved their mean barriers by up to 0.7 eV, and the standard errors leave that out.", "A stack has a gap if r²SCAN gives it over 0.3 eV at its one k-point. The others are averaged in, and the mean is unsound if they are the majority.", "By our own rule, a cell is partly crystallised if its cations' strongest Bragg peak is over half a perfect crystal's. Glassy ones have 0.15 to 0.4 of it, and some lie between.", "The hybrid's gaps of these glasses can miss those of real films by about 2 eV either way. Silica's is 9.9 eV against a measured 8.9 (Afanas'ev and Stesmans, 2000)."], "this_stack": {"electron_barrier_ev": 1.392, "hole_barrier_ev": 2.812, "r2scan_gap_at_one_k_point_ev": 2.017}, "mean_of_all_stacks": {"electron_barrier_ev": 1.433, "hole_barrier_ev": 2.771, "percent_with_a_gap": 100.0}, "partly_crystallised": false, "strongest_bragg_peak_of_the_cations": 0.192, "mean_atom_of_the_channel_faces": {"bonds_to_insulator_anions": 2.0, "bonds_to_insulator_cations": 0.5, "bonds_along_the_face": 0.0, "share_with_under_four_bonds": 0.125}, "largest_force_left_ev_angstrom": 0.137, "quench_ps": 13.8, "structure_from_learned_potential": {"lattice_angstrom": [[11.115, 0.0, 0.0], [0.0, 11.115, 0.0], [0.0, 0.0, 31.302]], "sites_fractional": [["Ga", 0.9849, 0.9877, 0.4409], ["Ga", 0.2635, 0.268, 0.45], ["Ga", 0.9986, 0.4885, 0.4393], ["Ga", 0.2616, 0.7725, 0.4409], ["Ga", 0.4926, 0.0006, 0.4434], ["Ga", 0.8091, 0.2725, 0.4662], ["Ga", 0.4913, 0.4724, 0.4443], ["Ga", 0.7744, 0.7571, 0.4422], ["P", 0.1318, 0.3715, 0.3996], ["As", 0.3738, 0.1349, 0.4017], ["P", 0.1208, 0.8751, 0.3984], ["As", 0.3768, 0.6214, 0.4021], ["P", 0.6378, 0.3669, 0.4056], ["As", 0.8739, 0.1402, 0.4048], ["P", 0.6297, 0.8759, 0.4027], ["As", 0.881, 0.6244, 0.3961], ["Ga", 0.0068, 0.2511, 0.3557], ["Ga", 0.2472, 0.0039, 0.3559], ["Ga", 0.0073, 0.7507, 0.3528], ["Ga", 0.2474, 0.5024, 0.3556], ["Ga", 0.5115, 0.2559, 0.3573], ["Ga", 0.7465, 0.0049, 0.3575], ["Ga", 0.505, 0.7496, 0.357], ["Ga", 0.7401, 0.4961, 0.3565], ["P", 0.125, 0.125, 0.3107], ["As", 0.375, 0.375, 0.3107], ["P", 0.125, 0.625, 0.3107], ["As", 0.375, 0.875, 0.3107], ["P", 0.625, 0.125, 0.3107], ["As", 0.875, 0.375, 0.3107], ["P", 0.625, 0.625, 0.3107], ["As", 0.875, 0.875, 0.3107], ["Ga", 0.0044, 0.0, 0.2663], ["Ga", 0.2456, 0.25, 0.2663], ["Ga", 0.0044, 0.5, 0.2663], ["Ga", 0.2456, 0.75, 0.2663], ["Ga", 0.5044, 0.0, 0.2663], ["Ga", 0.7456, 0.25, 0.2663], ["Ga", 0.5044, 0.5, 0.2663], ["Ga", 0.7456, 0.75, 0.2663], ["P", 0.125, 0.375, 0.2219], ["As", 0.375, 0.125, 0.2219], ["P", 0.125, 0.875, 0.2219], ["As", 0.375, 0.625, 0.2219], ["P", 0.625, 0.375, 0.2219], ["As", 0.875, 0.125, 0.2219], ["P", 0.625, 0.875, 0.2219], ["As", 0.875, 0.625, 0.2219], ["Ga", 0.0044, 0.25, 0.1775], ["Ga", 0.2456, 0.0, 0.1775], ["Ga", 0.0044, 0.75, 0.1775], ["Ga", 0.2456, 0.5, 0.1775], ["Ga", 0.5044, 0.25, 0.1775], ["Ga", 0.7456, 0.0, 0.1775], ["Ga", 0.5044, 0.75, 0.1775], ["Ga", 0.7456, 0.5, 0.1775], ["P", 0.125, 0.125, 0.1332], ["As", 0.375, 0.375, 0.1332], ["P", 0.125, 0.625, 0.1332], ["As", 0.375, 0.875, 0.1332], ["P", 0.625, 0.125, 0.1332], ["As", 0.875, 0.375, 0.1332], ["P", 0.625, 0.625, 0.1332], ["As", 0.875, 0.875, 0.1332], ["Ga", 0.0077, 0.9983, 0.0872], ["Ga", 0.2456, 0.2516, 0.0885], ["Ga", 0.0069, 0.5002, 0.0899], ["Ga", 0.2499, 0.7482, 0.0847], ["Ga", 0.5093, 0.9984, 0.0896], ["Ga", 0.744, 0.2485, 0.0898], ["Ga", 0.4996, 0.5051, 0.0854], ["Ga", 0.7373, 0.7575, 0.0893], ["P", 0.1312, 0.384, 0.0437], ["As", 0.3758, 0.1194, 0.0474], ["P", 0.1234, 0.8754, 0.0402], ["As", 0.3842, 0.632, 0.0342], ["P", 0.6159, 0.3617, 0.0429], ["As", 0.8764, 0.131, 0.0444], ["P", 0.6379, 0.892, 0.0427], ["As", 0.8684, 0.6273, 0.048], ["Ga", 0.9911, 0.2737, 0.0037], ["Ga", 0.2732, 0.9838, 0.9988], ["Ga", 0.997, 0.735, 0.0003], ["Ga", 0.2236, 0.5211, 0.993], ["Ga", 0.509, 0.2133, 0.9975], ["Ga", 0.7502, 0.0371, 0.991], ["Ga", 0.5043, 0.7973, 0.9951], ["Ga", 0.7762, 0.4611, 0.0141], ["Zr", 0.209, 0.246, 0.922], ["O", 0.4984, 0.648, 0.8339], ["O", 0.6143, 0.2055, 0.5804], ["Mg", 0.6607, 0.9244, 0.8137], ["Mg", 0.8462, 0.1804, 0.7719], ["O", 0.5432, 0.5204, 0.498], ["Mg", 0.7697, 0.1241, 0.5748], ["Mg", 0.508, 0.8266, 0.624], ["O", 0.268, 0.4489, 0.8069], ["Mg", 0.1586, 0.0964, 0.5347], ["O", 0.4659, 0.0162, 0.6147], ["Zr", 0.468, 0.119, 0.5612], ["O", 0.164, 0.6553, 0.8763], ["O", 0.7782, 0.9421, 0.5552], ["Mg", 0.4072, 0.1197, 0.6629], ["Zr", 0.6287, 0.6287, 0.5392], ["O", 0.0522, 0.0041, 0.4942], ["O", 0.6867, 0.205, 0.6707], ["Mg", 0.6604, 0.7499, 0.7183], ["O", 0.5257, 0.0808, 0.7095], ["O", 0.3779, 0.3732, 0.4708], ["O", 0.6127, 0.8031, 0.947], ["O", 0.2752, 0.1125, 0.7069], ["Mg", 0.0233, 0.0308, 0.9304], ["O", 0.1471, 0.9021, 0.9248], ["Zr", 0.1499, 0.5227, 0.76], ["O", 0.4884, 0.929, 0.7956], ["O", 0.6074, 0.0977, 0.9686], ["Mg", 0.1471, 0.4182, 0.5137], ["Mg", 0.1386, 0.9205, 0.7183], ["Zr", 0.5779, 0.2767, 0.7238], ["O", 0.8805, 0.386, 0.9794], ["O", 0.2736, 0.5187, 0.5451], ["O", 0.5199, 0.5579, 0.926], ["Mg", 0.5552, 0.2098, 0.9072], ["Mg", 0.9616, 0.3495, 0.8314], ["O", 0.4999, 0.4119, 0.7626], ["Zr", 0.1801, 0.4799, 0.8643], ["Zr", 0.942, 0.893, 0.5293], ["O", 0.312, 0.8858, 0.7333], ["O", 0.9045, 0.7301, 0.6356], ["Zr", 0.4031, 0.3146, 0.8134], ["Zr", 0.3841, 0.8557, 0.5217], ["Zr", 0.7079, 0.0291, 0.6836], ["Mg", 0.6751, 0.9176, 0.5064], ["Mg", 0.8152, 0.4983, 0.7415], ["O", 0.9792, 0.0709, 0.8707], ["O", 0.5366, 0.3363, 0.8574], ["O", 0.1444, 0.1627, 0.5956], ["O", 0.0008, 0.8102, 0.7276], ["O", 0.0265, 0.9554, 0.58], ["O", 0.8825, 0.2348, 0.6074], ["O", 0.8522, 0.462, 0.8737], ["Zr", 0.2977, 0.9719, 0.8972], ["O", 0.6656, 0.7127, 0.5996], ["O", 0.7398, 0.8231, 0.7674], ["O", 0.4348, 0.8268, 0.8818], ["Mg", 0.9025, 0.3394, 0.9194], ["Zr", 0.1254, 0.196, 0.7359], ["O", 0.8428, 0.0016, 0.9436], ["Mg", 0.1007, 0.7368, 0.9253], ["Zr", 0.7772, 0.581, 0.6288], ["Mg", 0.9005, 0.5837, 0.5153], ["O", 0.0376, 0.5148, 0.8195], ["O", 0.282, 0.1702, 0.7907], ["Mg", 0.418, 0.4249, 0.9189], ["O", 0.3129, 0.3452, 0.8749], ["Mg", 0.9359, 0.6765, 0.6967], ["O", 0.3854, 0.8796, 0.4549], ["O", 0.9844, 0.7274, 0.5402], ["O", 0.5004, 0.5089, 0.5838], ["O", 0.0241, 0.2416, 0.7868], ["Zr", 0.0199, 0.0835, 0.6308], ["Mg", 0.4199, 0.4246, 0.5316], ["Zr", 0.8594, 0.6143, 0.8381], ["O", 0.208, 0.1237, 0.876], ["O", 0.2443, 0.4426, 0.9411], ["O", 0.5394, 0.0309, 0.5016], ["O", 0.0016, 0.205, 0.6854], ["O", 0.3843, 0.2759, 0.5697], ["O", 0.2481, 0.691, 0.7838], ["Mg", 0.2155, 0.3194, 0.5882], ["O", 0.4556, 0.305, 0.6737], ["Mg", 0.5659, 0.5631, 0.7853], ["Mg", 0.1284, 0.7616, 0.8267], ["O", 0.0724, 0.019, 0.7661], ["Zr", 0.3385, 0.5991, 0.6023], ["Zr", 0.393, 0.0532, 0.7573], ["O", 0.5613, 0.7892, 0.5185], ["Mg", 0.7917, 0.8356, 0.9216], ["O", 0.8475, 0.8962, 0.4674], ["O", 0.2563, 0.5721, 0.709], ["O", 0.6458, 0.8615, 0.6676], ["Zr", 0.904, 0.8983, 0.7712], ["Mg", 0.1475, 0.6535, 0.5345], ["Mg", 0.7098, 0.3624, 0.8571], ["O", 0.3923, 0.9001, 0.9681], ["O", 0.0993, 0.9448, 0.6589], ["O", 0.0678, 0.3471, 0.884], ["O", 0.4122, 0.7033, 0.6566], ["O", 0.449, 0.0741, 0.8946], ["O", 0.3172, 0.0148, 0.5382], ["O", 0.8119, 0.2532, 0.8267], ["O", 0.0569, 0.4077, 0.5665], ["O", 0.0322, 0.215, 0.9502], ["O", 0.1915, 0.3609, 0.7295], ["Mg", 0.8906, 0.3497, 0.5567], ["Mg", 0.5541, 0.3488, 0.6149], ["O", 0.7428, 0.5452, 0.7967], ["O", 0.2454, 0.896, 0.837], ["Zr", 0.389, 0.7915, 0.8176], ["O", 0.7626, 0.6189, 0.6976], ["O", 0.2399, 0.7618, 0.4997], ["O", 0.7398, 0.2423, 0.9051], ["O", 0.8257, 0.0431, 0.7288], ["Mg", 0.7783, 0.8513, 0.6155], ["O", 0.9547, 0.7726, 0.82], ["O", 0.4469, 0.2826, 0.9504], ["O", 0.1232, 0.6433, 0.9781], ["O", 0.159, 0.6668, 0.6023], ["O", 0.7661, 0.3279, 0.7323], ["O", 0.6985, 0.4223, 0.6431], ["O", 0.51, 0.6929, 0.7471], ["O", 0.747, 0.7003, 0.8782], ["O", 0.9858, 0.5451, 0.7359], ["O", 0.7925, 0.5235, 0.563], ["O", 0.827, 0.0169, 0.6344], ["Mg", 0.0787, 0.5099, 0.6173], ["O", 0.1801, 0.2487, 0.5], ["O", 0.2423, 0.0962, 0.9566], ["O", 0.2473, 0.4466, 0.6309], ["O", 0.8862, 0.4169, 0.477], ["O", 0.3933, 0.7604, 0.5768], ["O", 0.815, 0.217, 0.5203], ["Mg", 0.0612, 0.8089, 0.6175], ["Mg", 0.552, 0.9593, 0.9223], ["Zr", 0.8072, 0.097, 0.8697], ["Zr", 0.3579, 0.7162, 0.7168], ["Zr", 0.5655, 0.6915, 0.8937], ["O", 0.9348, 0.7631, 0.9473], ["O", 0.76, 0.6786, 0.4943], ["O", 0.6868, 0.9518, 0.8777], ["O", 0.5124, 0.1906, 0.778], ["Mg", 0.1091, 0.098, 0.8246], ["O", 0.8059, 0.0265, 0.8086], ["Mg", 0.3097, 0.4093, 0.6869], ["O", 0.9278, 0.4757, 0.6484], ["O", 0.0701, 0.5564, 0.4866], ["Zr", 0.8417, 0.3127, 0.6632]]}, "structure_after_r2scan": {"lattice_angstrom": [[11.115, 0.0, 0.0], [0.0, 11.115, 0.0], [0.0, 0.0, 31.302]], "sites_fractional": [["Ga", 0.9793, 0.9822, 0.441], ["Ga", 0.2583, 0.2626, 0.4479], ["Ga", 0.9935, 0.4821, 0.438], ["Ga", 0.2563, 0.7682, 0.4399], ["Ga", 0.4872, 0.9941, 0.4427], ["Ga", 0.7984, 0.2694, 0.4642], ["Ga", 0.4856, 0.4672, 0.4439], ["Ga", 0.7683, 0.7512, 0.4414], ["P", 0.1289, 0.3687, 0.3982], ["As", 0.3718, 0.1304, 0.4006], ["P", 0.117, 0.8731, 0.398], ["As", 0.3741, 0.6186, 0.4019], ["P", 0.6348, 0.3639, 0.4056], ["As", 0.872, 0.1364, 0.4045], ["P", 0.6262, 0.8726, 0.4018], ["As", 0.8787, 0.6217, 0.3956], ["Ga", 0.0042, 0.2478, 0.3553], ["Ga", 0.2443, 0.0011, 0.3557], ["Ga", 0.005, 0.7484, 0.3527], ["Ga", 0.2454, 0.5005, 0.3552], ["Ga", 0.5098, 0.253, 0.3571], ["Ga", 0.7455, 0.003, 0.3575], ["Ga", 0.5024, 0.747, 0.3568], ["Ga", 0.7383, 0.4937, 0.3564], ["P", 0.125, 0.125, 0.3107], ["As", 0.375, 0.375, 0.3107], ["P", 0.125, 0.625, 0.3107], ["As", 0.375, 0.875, 0.3107], ["P", 0.625, 0.125, 0.3107], ["As", 0.875, 0.375, 0.3107], ["P", 0.625, 0.625, 0.3107], ["As", 0.875, 0.875, 0.3107], ["Ga", 0.0044, 0.0, 0.2663], ["Ga", 0.2456, 0.25, 0.2663], ["Ga", 0.0044, 0.5, 0.2663], ["Ga", 0.2456, 0.75, 0.2663], ["Ga", 0.5044, 0.0, 0.2663], ["Ga", 0.7456, 0.25, 0.2663], ["Ga", 0.5044, 0.5, 0.2663], ["Ga", 0.7456, 0.75, 0.2663], ["P", 0.125, 0.375, 0.2219], ["As", 0.375, 0.125, 0.2219], ["P", 0.125, 0.875, 0.2219], ["As", 0.375, 0.625, 0.2219], ["P", 0.625, 0.375, 0.2219], ["As", 0.875, 0.125, 0.2219], ["P", 0.625, 0.875, 0.2219], ["As", 0.875, 0.625, 0.2219], ["Ga", 0.0044, 0.25, 0.1775], ["Ga", 0.2456, 0.0, 0.1775], ["Ga", 0.0044, 0.75, 0.1775], ["Ga", 0.2456, 0.5, 0.1775], ["Ga", 0.5044, 0.25, 0.1775], ["Ga", 0.7456, 0.0, 0.1775], ["Ga", 0.5044, 0.75, 0.1775], ["Ga", 0.7456, 0.5, 0.1775], ["P", 0.125, 0.125, 0.1332], ["As", 0.375, 0.375, 0.1332], ["P", 0.125, 0.625, 0.1332], ["As", 0.375, 0.875, 0.1332], ["P", 0.625, 0.125, 0.1332], ["As", 0.875, 0.375, 0.1332], ["P", 0.625, 0.625, 0.1332], ["As", 0.875, 0.875, 0.1332], ["Ga", 0.0082, 0.9981, 0.0878], ["Ga", 0.2485, 0.2473, 0.0879], ["Ga", 0.0044, 0.5016, 0.0893], ["Ga", 0.2501, 0.7467, 0.0849], ["Ga", 0.5048, 0.0022, 0.0887], ["Ga", 0.7457, 0.2474, 0.0903], ["Ga", 0.501, 0.5039, 0.086], ["Ga", 0.7405, 0.7537, 0.0892], ["P", 0.1247, 0.3779, 0.0449], ["As", 0.3692, 0.1144, 0.0437], ["P", 0.1232, 0.8744, 0.0407], ["As", 0.3824, 0.6278, 0.0344], ["P", 0.6166, 0.3592, 0.0449], ["As", 0.8765, 0.128, 0.0448], ["P", 0.6355, 0.8867, 0.0445], ["As", 0.8683, 0.6271, 0.0441], ["Ga", 0.9861, 0.2704, 0.0021], ["Ga", 0.2632, 0.9738, 0.9911], ["Ga", 0.0046, 0.7362, 0.9984], ["Ga", 0.2186, 0.5103, 0.9959], ["Ga", 0.5144, 0.2114, 0.998], ["Ga", 0.7464, 0.0239, 0.9954], ["Ga", 0.5041, 0.7925, 0.9958], ["Ga", 0.7723, 0.4571, 0.0126], ["Zr", 0.1906, 0.2405, 0.9199], ["O", 0.4938, 0.6511, 0.8331], ["O", 0.6047, 0.1961, 0.5786], ["Mg", 0.6435, 0.9117, 0.8145], ["Mg", 0.8256, 0.1649, 0.7682], ["O", 0.5375, 0.5105, 0.4978], ["Mg", 0.7598, 0.115, 0.572], ["Mg", 0.4882, 0.8168, 0.6258], ["O", 0.2607, 0.4315, 0.8041], ["Mg", 0.1534, 0.0903, 0.5324], ["O", 0.4543, 0.0068, 0.6134], ["Zr", 0.458, 0.11, 0.5597], ["O", 0.1832, 0.6478, 0.8767], ["O", 0.7683, 0.932, 0.5536], ["Mg", 0.39, 0.1098, 0.6606], ["Zr", 0.6214, 0.6209, 0.5384], ["O", 0.0444, 0.9953, 0.4946], ["O", 0.6781, 0.1929, 0.6688], ["Mg", 0.6456, 0.736, 0.7173], ["O", 0.5116, 0.0695, 0.7057], ["O", 0.3722, 0.3667, 0.4691], ["O", 0.6134, 0.7956, 0.948], ["O", 0.259, 0.0902, 0.7047], ["Mg", 0.0041, 0.9694, 0.9329], ["O", 0.1735, 0.9038, 0.9382], ["Zr", 0.1242, 0.4717, 0.7567], ["O", 0.4735, 0.9192, 0.7953], ["O", 0.6095, 0.0911, 0.972], ["Mg", 0.1412, 0.4092, 0.5125], ["Mg", 0.126, 0.9145, 0.7186], ["Zr", 0.5663, 0.2648, 0.7205], ["O", 0.8747, 0.3812, 0.9773], ["O", 0.2666, 0.5122, 0.5427], ["O", 0.4837, 0.5698, 0.9262], ["Mg", 0.5611, 0.2141, 0.9042], ["Mg", 0.9629, 0.352, 0.8289], ["O", 0.4888, 0.3996, 0.7601], ["Zr", 0.1844, 0.4736, 0.8614], ["Zr", 0.9326, 0.8824, 0.5282], ["O", 0.2971, 0.8725, 0.7349], ["O", 0.8958, 0.7171, 0.6354], ["Zr", 0.3992, 0.3001, 0.8109], ["Zr", 0.377, 0.8468, 0.5209], ["Zr", 0.6923, 0.0162, 0.6807], ["Mg", 0.6663, 0.9083, 0.5047], ["Mg", 0.7977, 0.4848, 0.7398], ["O", 0.9768, 0.0203, 0.8727], ["O", 0.5417, 0.3209, 0.85], ["O", 0.1342, 0.1488, 0.5945], ["O", 0.9892, 0.8027, 0.7292], ["O", 0.0108, 0.9409, 0.5804], ["O", 0.8739, 0.2213, 0.6058], ["O", 0.8469, 0.4508, 0.8697], ["Zr", 0.3079, 0.9799, 0.898], ["O", 0.6592, 0.6992, 0.5986], ["O", 0.7254, 0.8039, 0.7691], ["O", 0.4216, 0.8255, 0.8825], ["Mg", 0.895, 0.3299, 0.9171], ["Zr", 0.1184, 0.1844, 0.7355], ["O", 0.8294, 0.9865, 0.9463], ["Mg", 0.1325, 0.7345, 0.9262], ["Zr", 0.7694, 0.5682, 0.6279], ["Mg", 0.8912, 0.5735, 0.5135], ["O", 0.0383, 0.5267, 0.82], ["O", 0.2751, 0.1538, 0.788], ["Mg", 0.4048, 0.4214, 0.9248], ["O", 0.3147, 0.3422, 0.8759], ["Mg", 0.9246, 0.6687, 0.6973], ["O", 0.3784, 0.8756, 0.454], ["O", 0.9748, 0.7169, 0.5384], ["O", 0.4914, 0.4985, 0.5831], ["O", 0.0318, 0.3039, 0.7741], ["Zr", 0.0092, 0.0691, 0.63], ["Mg", 0.4121, 0.4156, 0.5305], ["Zr", 0.8426, 0.6071, 0.8367], ["O", 0.2065, 0.1164, 0.8736], ["O", 0.237, 0.4191, 0.9466], ["O", 0.5326, 0.0245, 0.5009], ["O", 0.9888, 0.1889, 0.6853], ["O", 0.3716, 0.2652, 0.5673], ["O", 0.249, 0.6843, 0.7857], ["Mg", 0.205, 0.3066, 0.5883], ["O", 0.4472, 0.2939, 0.6701], ["Mg", 0.55, 0.5528, 0.7852], ["Mg", 0.1118, 0.7225, 0.8238], ["O", 0.0495, 0.0231, 0.7681], ["Zr", 0.3293, 0.5899, 0.6004], ["Zr", 0.384, 0.0393, 0.7542], ["O", 0.5525, 0.7799, 0.516], ["Mg", 0.786, 0.8217, 0.9217], ["O", 0.8424, 0.89, 0.4658], ["O", 0.2334, 0.5554, 0.7115], ["O", 0.6297, 0.8483, 0.6667], ["Zr", 0.8853, 0.8853, 0.7716], ["Mg", 0.139, 0.6458, 0.5328], ["Mg", 0.7147, 0.3445, 0.8484], ["O", 0.4033, 0.9024, 0.9682], ["O", 0.0866, 0.9308, 0.6588], ["O", 0.0645, 0.3452, 0.881], ["O", 0.3882, 0.6892, 0.6571], ["O", 0.4597, 0.0719, 0.8941], ["O", 0.309, 0.0059, 0.5369], ["O", 0.8349, 0.2333, 0.8248], ["O", 0.0505, 0.3954, 0.5653], ["O", 0.0248, 0.2081, 0.9491], ["O", 0.2036, 0.3336, 0.7216], ["Mg", 0.883, 0.3399, 0.5558], ["Mg", 0.5473, 0.3392, 0.6136], ["O", 0.7282, 0.5275, 0.7961], ["O", 0.2227, 0.889, 0.8403], ["Zr", 0.3698, 0.7852, 0.819], ["O", 0.7514, 0.6084, 0.6962], ["O", 0.2339, 0.7537, 0.4985], ["O", 0.7435, 0.228, 0.9002], ["O", 0.8056, 0.0241, 0.7277], ["Mg", 0.7689, 0.8385, 0.6137], ["O", 0.9404, 0.7635, 0.8206], ["O", 0.4894, 0.2984, 0.951], ["O", 0.1259, 0.6364, 0.9777], ["O", 0.1493, 0.6571, 0.5999], ["O", 0.753, 0.3123, 0.732], ["O", 0.6893, 0.4111, 0.6432], ["O", 0.4969, 0.6746, 0.7438], ["O", 0.7374, 0.6867, 0.8797], ["O", 0.9676, 0.5315, 0.7344], ["O", 0.7848, 0.512, 0.5616], ["O", 0.8156, 0.0035, 0.6333], ["Mg", 0.0707, 0.5004, 0.6156], ["O", 0.1724, 0.2403, 0.4971], ["O", 0.2664, 0.1091, 0.9541], ["O", 0.2401, 0.439, 0.6289], ["O", 0.8786, 0.4115, 0.4744], ["O", 0.3881, 0.7519, 0.576], ["O", 0.8061, 0.2108, 0.5182], ["Mg", 0.051, 0.7962, 0.6169], ["Mg", 0.5598, 0.9629, 0.9276], ["Zr", 0.8098, 0.077, 0.8689], ["Zr", 0.3369, 0.6989, 0.7193], ["Zr", 0.5508, 0.693, 0.8942], ["O", 0.9587, 0.7837, 0.943], ["O", 0.7519, 0.6719, 0.4933], ["O", 0.6836, 0.9392, 0.8781], ["O", 0.5056, 0.177, 0.7747], ["Mg", 0.1158, 0.0336, 0.8291], ["O", 0.787, 0.0157, 0.8077], ["Mg", 0.3114, 0.4082, 0.6837], ["O", 0.9193, 0.4595, 0.6455], ["O", 0.063, 0.5474, 0.4858], ["Zr", 0.8341, 0.2985, 0.6616]]}, "definitions": "The barrier for holes is the channel's valence edge less the insulator's, and that for electrons is the insulator's conduction edge less the channel's. By our own rule, the glass's valence edge passes over one filled level for every 20 anions, which in oxides usually puts it 0.2 to 0.7 eV under the highest, and with nitrogen can put it further. Its conduction edge passes over up to as many empty levels that are spread over fewer than ten atoms.", "run_times": ["r²SCAN and HSE06 on the channel's crystal in our DFT code (8 atoms): 49 s on 16 vCPUs (AMD EPYC).", "melt, quench and vibrations of the glass with PET-MAD, 6 runs (113 atoms): 1,947 to 2,046 s each on 4 vCPUs (AMD EPYC).", "r²SCAN relaxation of the glass in our DFT code, 6 runs (113 atoms): 136 to 338 s each on 16 vCPUs (AMD EPYC, Intel Xeon).", "levels of the glass in our DFT code, once with HSE06 and twice with dielectric-dependent PBE0, 6 runs (113 atoms): 216 to 600 s each on 16 vCPUs (AMD EPYC, Intel Xeon).", "melt and quench of the insulator on the channel with PET-MAD, 10 runs (237 atoms): 766 to 2,568 s each on 16 vCPUs (AMD EPYC, Intel Xeon).", "r²SCAN relaxation of the stack in our DFT code, 10 runs (237 atoms): 173 to 738 s each on 16 vCPUs (AMD EPYC, Intel Xeon)."]}